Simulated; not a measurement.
{"material": "amorphous SiO₂/largely crystalline HfO₂ with an oxide layer of 50% Al and 50% Dy", "family": "dipole layers between amorphous silica and largely crystalline hafnia", "design": {"dopant": "Al", "codopant": "Dy", "share": 50}, "added_cations_1e14_per_cm2": {"Al": 3.63, "Dy": 3.63}, "method": "Learned potentials made this structure. NEP89 quenched the two films, and PET-MAD relaxed them, and then, with every mass set to 25 u, melted the middle of the stack at 5000 K, held it at 3200 K for 4.5 ps, cooled it to 1400 K in 9 ps and then to 100 K, and relaxed it. r²SCAN in our DFT code at 500 eV (PAW, Γ point, dipole correction) then relaxed it for up to 12 steps, towards 0.12 eV/Å. Atoms tagged 0 stayed where the potentials put them, and those tagged 2 moved as one body. The undoped stacks' and crystalline oxides' values were calculated beforehand in our DFT code, with the same PAW files. A threshold shift is the vacuum step of a blank, which is the same stack with a layer of HfO₂, less this stack's. The learned potential is poor for open 4f shells, so it melted Y in place of Dy, and only the DFT relaxation tells the two apart. There Dy is trivalent, with its 4f electrons held in the core, so their levels are left out of the gap.", "check_against_measurements": "This method missed its check: for six elements, differences between mean shifts were 0.32 V off, where 0.25 was allowed and predicting no change gives 0.44. That supports a large change's direction, and not its size. The other quantities are unchecked. Measured with Al alone, in other stacks: +40 mV for each 10¹⁴/cm² (Suarez-Segovia et al., IEEE Electron Device Letters), and +0.12 V for 0.56 nm of its oxide (Zheng et al., IEEE Transactions on Electron Devices, 2022). Measured with Dy alone, in other stacks: about −0.25 V from a 1 nm cap, of which an unknown share reached the interface (Van Elshocht et al., Journal of Vacuum Science and Technology B 27, 209, 2009).", "limits": "There is no silicon channel, gate metal or fixed charge, and the layer was put at the interface by hand. The potentials have no explicit long-range electrostatics. PET-MAD's energies favour large dipoles more than r²SCAN's do, so it probably exaggerates differences between layers. The slab's free faces can set its gap. The melt's height is fixed by an assumed volume for each oxide, which the added thickness mostly repeats.", "note": "This is one small glass. Its step scatters from glass to glass by 0.6 to 1.2 V, depending on the layer, so only the mean of many is a prediction. A state's shares are as our DFT code divides it among the atoms, and another division would give other shares.", "caution": "Some of these results are doubtful; see the notes after them.", "zero_of_the_shifts": "The blank only adds HfO₂ to HfO₂, which should shift nothing, yet its vacuum step lies 0.26 ± 0.05 V from that of the stack with no layer, for an unknown cause. So the zero of these shifts is unsure by about that much, and those from the blank were mostly more negative than the measured ones. This layer's mean shift is negative from the blank and positive from the stack with no layer, so the calculation doesn't show which way it moves a threshold.", "threshold_shift_of_all_cells_V": {"mean": -0.203, "standard_error": 0.077, "cells": 127, "mean_from_the_stack_with_no_layer": 0.067}, "r2SCAN": {"vacuum_step_hafnia_less_silica_eV": -2.307, "slab_gap_eV": 3.959, "highest_filled_state_shares": {"O": 0.95, "Si": 0.01, "Hf": 0.01, "Al": 0.01, "Dy": 0.02}, "lowest_empty_state_shares": {"O": 0.4, "Si": 0.0, "Hf": 0.6, "Al": 0.0, "Dy": 0.0}, "threshold_shift_V": 0.452, "largest_force_left_eV_per_angstrom": 0.11, "dopants": {"Al": {"effective_coordination_number": 3.95, "oxygen_bond_angstrom": 1.768, "share_of_its_oxygens_on_Si": 0.53, "share_of_its_oxygens_on_Hf": 0.33}, "Dy": {"effective_coordination_number": 5.27, "oxygen_bond_angstrom": 2.275, "share_of_its_oxygens_on_Si": 0.42, "share_of_its_oxygens_on_Hf": 0.53}}, "Si_O_Si_bridges": 42, "oxygens_on_one_Si": 12, "O_O_bonds": 0}, "structure_from_the_learned_potentials": {"cell_angstrom": [10.5, 10.5, 29.0], "elements": "O O O O O O O O O O Si O O Si O Si O Si Si Si O O Si O Si Si O O O O O O O O O Si Si Si Si O O O O Si Si Si Si O O O O O O Si O Si Si Si O Si Si O O O Si O O O O O O O Hf O O Hf O O O Hf Hf O Hf O Hf Hf Hf Hf O Hf O O Hf O O O Hf Hf Hf O O O O O O O O O O O O Hf Hf O Hf Hf O O O Hf O O Hf O O O O O Hf O O O O O O Hf O O Hf O O O O Hf Al Dy Dy O O O Dy O O O O Al O Al O Dy O O O Al", "tags": "00000010100110011001011100111000000101111111001101010010101110101011111111121122221111221121212211222221111222121122121111112121212212212211222211111111111111111111", "positions_angstrom": [[5.554, 1.892, 6.308], [6.562, 4.452, 5.8], [10.26, 9.547, 7.746], [0.335, 1.472, 8.864], [4.855, 10.169, 7.673], [3.696, 0.195, 5.332], [7.759, 3.876, 10.008], [0.95, 10.071, 5.419], [1.36, 8.737, 12.511], [6.982, 8.707, 7.774], [5.445, 3.518, 6.602], [5.632, 9.71, 15.284], [3.34, 3.031, 11.675], [2.313, 3.588, 6.236], [0.058, 5.784, 8.011], [4.322, 6.438, 9.75], [0.734, 6.337, 10.729], [0.138, 5.9, 6.397], [1.889, 1.726, 8.468], [4.118, 6.537, 13.038], [4.656, 7.613, 8.578], [2.838, 5.854, 9.16], [1.639, 8.289, 14.029], [4.804, 0.943, 11.271], [2.177, 0.62, 5.792], [10.296, 10.442, 9.074], [0.822, 4.109, 10.056], [2.202, 0.635, 11.952], [7.085, 3.743, 12.714], [8.821, 9.131, 5.715], [3.919, 3.954, 6.144], [5.776, 3.847, 8.192], [0.394, 7.495, 6.047], [2.238, 0.575, 7.4], [6.264, 9.827, 5.532], [5.869, 10.256, 11.424], [7.304, 8.705, 6.16], [3.327, 1.538, 11.142], [1.198, 5.563, 9.313], [1.551, 1.487, 16.488], [8.885, 0.152, 9.829], [5.759, 5.642, 9.821], [4.045, 6.72, 11.401], [1.005, 3.633, 14.302], [7.601, 5.665, 6.242], [6.919, 4.729, 8.996], [8.793, 0.736, 11.36], [5.426, 9.266, 12.562], [7.612, 5.646, 7.865], [9.03, 2.318, 11.536], [9.173, 5.46, 5.796], [10.039, 0.081, 12.19], [2.057, 3.175, 7.784], [10.387, 9.056, 6.203], [0.85, 9.726, 10.104], [5.102, 0.3, 6.188], [9.223, 8.75, 14.979], [5.566, 8.991, 8.538], [2.706, 7.013, 13.885], [0.998, 10.058, 11.686], [8.185, 3.704, 11.581], [7.103, 7.134, 5.705], [5.328, 7.108, 13.942], [1.957, 2.213, 5.37], [0.314, 4.887, 11.437], [1.336, 4.87, 5.886], [5.94, 9.48, 10.008], [9.732, 10.231, 15.318], [0.961, 4.313, 12.812], [2.463, 2.911, 14.407], [2.963, 1.527, 9.598], [7.311, 0.386, 11.848], [4.706, 2.935, 17.95], [7.533, 1.684, 16.038], [1.35, 4.445, 19.732], [1.356, 7.238, 22.136], [7.988, 8.622, 13.967], [5.066, 4.078, 16.31], [8.356, 5.872, 23.611], [10.106, 4.572, 23.24], [4.858, 1.988, 22.139], [4.858, 5.869, 23.608], [10.084, 5.433, 19.5], [8.293, 9.707, 19.761], [1.294, 2.803, 18.15], [8.39, 8.298, 18.298], [6.604, 9.821, 23.238], [6.609, 4.576, 23.238], [8.454, 1.708, 20.008], [6.678, 0.624, 19.57], [6.605, 8.349, 21.846], [2.836, 4.226, 17.713], [1.355, 1.987, 22.14], [1.492, 7.003, 19.95], [1.355, 8.678, 23.661], [8.354, 0.619, 23.615], [4.888, 8.301, 18.352], [10.031, 0.366, 19.545], [10.104, 9.823, 23.239], [3.107, 3.098, 21.854], [10.106, 3.099, 21.852], [8.353, 8.678, 23.658], [4.86, 3.429, 23.665], [5.002, 9.692, 19.745], [1.413, 9.742, 19.854], [4.764, 7.031, 19.961], [4.938, 4.544, 19.335], [4.853, 0.619, 23.61], [10.106, 8.348, 21.848], [3.106, 8.35, 21.848], [3.067, 1.873, 18.472], [8.356, 7.237, 22.133], [3.062, 5.537, 19.426], [2.264, 9.419, 14.956], [4.855, 7.237, 22.134], [3.107, 4.572, 23.241], [1.032, 1.785, 19.905], [1.357, 5.868, 23.609], [8.414, 6.964, 19.954], [6.594, 5.709, 19.572], [3.229, 6.864, 17.786], [10.267, 6.806, 18.029], [1.411, 8.339, 18.44], [4.857, 2.13, 14.076], [8.357, 3.43, 23.665], [8.164, 4.52, 19.178], [10.103, 5.82, 21.653], [6.628, 2.35, 18.386], [8.356, 1.986, 22.14], [4.897, 1.674, 20.064], [1.355, 3.426, 23.668], [3.098, 0.571, 21.654], [4.866, 1.215, 16.816], [3.106, 5.822, 21.654], [10.102, 0.57, 21.655], [3.241, 0.293, 19.611], [4.856, 8.677, 23.662], [6.603, 0.571, 21.654], [8.353, 3.028, 17.595], [10.188, 9.358, 18.084], [1.353, 0.618, 23.613], [6.608, 5.821, 21.651], [6.609, 3.1, 21.851], [3.104, 9.824, 23.239], [6.2, 8.662, 13.981], [9.749, 5.8, 16.093], [3.347, 5.354, 15.841], [9.244, 4.922, 11.791], [6.578, 7.099, 18.089], [8.685, 7.881, 16.289], [6.592, 3.28, 14.74], [1.131, 4.922, 15.338], [10.309, 2.647, 14.773], [0.124, 7.788, 14.649], [10.217, 4.171, 17.774], [10.407, 1.218, 15.877], [3.142, 9.396, 18.008], [6.358, 0.363, 16.358], [9.855, 1.59, 17.666], [3.4, 0.778, 15.232], [6.72, 9.796, 17.8], [8.088, 4.386, 16.155], [4.104, 4.973, 13.594], [3.806, 3.274, 13.285]]}, "structure_after_r2SCAN": {"cell_angstrom": [10.5, 10.5, 29.0], "elements": "O O O O O O O O O O Si O O Si O Si O Si Si Si O O Si O Si Si O O O O O O O O O Si Si Si Si O O O O Si Si Si Si O O O O O O Si O Si Si Si O Si Si O O O Si O O O O O O O Hf O O Hf O O O Hf Hf O Hf O Hf Hf Hf Hf O Hf O O Hf O O O Hf Hf Hf O O O O O O O O O O O O Hf Hf O Hf Hf O O O Hf O O Hf O O O O O Hf O O O O O O Hf O O Hf O O O O Hf Al Dy Dy O O O Dy O O O O Al O Al O Dy O O O Al", "tags": "00000010100110011001011100111000000101111111001101010010101110101011111111121122221111221121212211222221111222121122121111112121212212212211222211111111111111111111", "positions_angstrom": [[5.554, 1.892, 6.308], [6.562, 4.452, 5.8], [10.26, 9.547, 7.746], [0.335, 1.472, 8.864], [4.855, 10.169, 7.673], [3.696, 0.195, 5.332], [7.834, 3.887, 9.95], [0.95, 10.071, 5.419], [1.496, 8.789, 12.429], [6.982, 8.707, 7.774], [5.445, 3.518, 6.602], [5.708, 9.681, 15.33], [3.403, 3.068, 11.627], [2.313, 3.588, 6.236], [0.058, 5.784, 8.011], [4.336, 6.436, 9.718], [0.746, 6.364, 10.684], [0.138, 5.9, 6.397], [1.889, 1.726, 8.468], [4.208, 6.584, 12.961], [4.656, 7.613, 8.578], [2.853, 5.849, 9.143], [1.738, 8.332, 13.942], [4.842, 0.968, 11.223], [2.177, 0.62, 5.792], [10.296, 10.442, 9.074], [0.856, 4.118, 10.029], [2.229, 0.708, 11.95], [7.079, 3.83, 12.591], [8.821, 9.131, 5.715], [3.919, 3.954, 6.144], [5.776, 3.847, 8.192], [0.394, 7.495, 6.047], [2.238, 0.575, 7.4], [6.264, 9.827, 5.532], [5.87, 10.259, 11.418], [7.304, 8.705, 6.16], [3.366, 1.572, 11.112], [1.212, 5.572, 9.279], [1.688, 1.529, 16.372], [8.89, 0.131, 9.838], [5.767, 5.632, 9.827], [4.091, 6.793, 11.35], [1.146, 3.72, 14.232], [7.601, 5.665, 6.242], [6.919, 4.729, 8.996], [8.806, 0.714, 11.363], [5.385, 9.338, 12.606], [7.612, 5.646, 7.865], [9.02, 2.299, 11.538], [9.173, 5.46, 5.796], [10.082, 0.079, 12.176], [2.057, 3.175, 7.784], [10.387, 9.056, 6.203], [0.891, 9.757, 10.079], [5.102, 0.3, 6.188], [9.31, 8.848, 14.804], [5.566, 8.991, 8.538], [2.8, 7.057, 13.815], [1.053, 10.11, 11.647], [8.23, 3.715, 11.521], [7.103, 7.134, 5.705], [5.401, 7.127, 13.92], [1.957, 2.213, 5.37], [0.37, 4.914, 11.395], [1.336, 4.87, 5.886], [5.932, 9.439, 10.029], [9.853, 10.315, 15.141], [1.08, 4.394, 12.752], [2.595, 2.988, 14.357], [2.973, 1.518, 9.583], [7.328, 0.346, 11.854], [4.868, 3.107, 17.79], [7.668, 1.799, 15.847], [1.517, 4.67, 19.527], [1.538, 7.455, 21.901], [8.032, 8.72, 13.843], [5.215, 4.224, 16.147], [8.538, 6.089, 23.377], [10.288, 4.79, 23.006], [5.04, 2.206, 21.904], [5.04, 6.086, 23.373], [10.249, 5.628, 19.28], [8.49, 9.911, 19.596], [1.454, 2.99, 17.944], [8.553, 8.509, 18.107], [6.786, 10.038, 23.003], [6.791, 4.793, 23.004], [8.633, 1.926, 19.783], [6.872, 0.821, 19.347], [6.787, 8.566, 21.611], [3.0, 4.401, 17.543], [1.537, 2.204, 21.905], [1.696, 7.24, 19.722], [1.537, 8.895, 23.426], [8.536, 0.836, 23.38], [5.073, 8.5, 18.055], [10.211, 0.556, 19.325], [10.286, 10.04, 23.004], [3.289, 3.315, 21.619], [10.288, 3.316, 21.618], [8.535, 8.895, 23.423], [5.042, 3.646, 23.43], [5.21, 9.879, 19.472], [1.601, 9.964, 19.599], [4.938, 7.251, 19.718], [5.112, 4.748, 19.132], [5.035, 0.836, 23.376], [10.288, 8.565, 21.614], [3.288, 8.567, 21.614], [3.216, 2.07, 18.307], [8.538, 7.454, 21.898], [3.234, 5.751, 19.21], [2.332, 9.429, 14.932], [5.037, 7.454, 21.899], [3.289, 4.79, 23.006], [1.162, 2.024, 19.695], [1.539, 6.085, 23.374], [8.59, 7.167, 19.733], [6.755, 5.919, 19.341], [3.42, 7.045, 17.54], [10.493, 6.968, 17.801], [1.589, 8.543, 18.189], [4.963, 2.154, 14.015], [8.539, 3.647, 23.43], [8.317, 4.732, 18.954], [10.285, 6.037, 21.418], [6.798, 2.564, 18.192], [8.538, 2.203, 21.906], [5.081, 1.868, 19.838], [1.538, 3.644, 23.433], [3.281, 0.788, 21.419], [5.03, 1.321, 16.725], [3.288, 6.039, 21.419], [10.284, 0.788, 21.42], [3.45, 0.457, 19.376], [5.038, 8.894, 23.427], [6.785, 0.788, 21.419], [8.516, 3.194, 17.398], [10.351, 9.533, 17.876], [1.535, 0.835, 23.378], [6.79, 6.038, 21.416], [6.791, 3.317, 21.616], [3.287, 10.041, 23.004], [6.246, 8.694, 13.955], [9.882, 5.935, 15.909], [3.495, 5.512, 15.683], [9.311, 4.899, 11.793], [6.752, 7.294, 17.858], [8.81, 8.0, 16.13], [6.685, 3.397, 14.624], [1.276, 5.014, 15.254], [10.447, 2.738, 14.693], [0.191, 7.846, 14.479], [10.354, 4.327, 17.6], [10.541, 1.284, 15.74], [3.323, 9.597, 17.765], [6.505, 0.492, 16.185], [9.985, 1.726, 17.472], [3.503, 0.812, 15.189], [6.993, 9.994, 17.619], [8.223, 4.527, 15.958], [4.205, 5.016, 13.483], [3.925, 3.309, 13.215]]}, "notes_on_the_results": {"known_limit": "Where our DFT code holds a lanthanide's 4f shell in the core, it uses pslibrary's PAW files with an added f projector. That projector was set by agreement with VASP, so a repeat in VASP isn't wholly independent. "}, "run_times": ["melt and quench of 2 cells with the learned potential PET-MAD, 64 runs (164 atoms): 2,225 to 6,183 s each on 4 vCPUs (AMD EPYC, Intel Xeon).", "r²SCAN relaxation in our DFT code, 128 runs (164 atoms): 113 to 864 s each on 16 vCPUs (AMD EPYC, Intel Xeon).", "HSE06 single point in our DFT code, 4 runs (164 atoms): 510 to 821 s each on 16 vCPUs (AMD EPYC, Intel Xeon)."]}